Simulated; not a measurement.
{"material": "Hf0.75Zr0.25O2 with La on 6.25% of the cation sites and compensating vacancies on 1.56% of the O sites, stress-free", "series": ["Fluorite oxides with 2 La on cation sites and 1 anion vacancy, in a cell of 32 formula units, stress-free: the host changes", "Hf0.75Zr0.25O2 with 2 X on cation sites and 1 anion vacancy, in a cell of 32 formula units, stress-free: the element X changes", "Hf0.75Zr0.25O2 with 2n La on cation sites and n anion vacancies, in a cell of 32 formula units, stress-free: the number n changes"], "method": "Plane-wave PAW DFT in our DFT code, with static nuclei, in a neutral periodic cell of 32 formula units, Hf23Zr7La2O63. Structures were searched with the learned potential PET-MAD, which also proposed the steps, and relaxed on r²SCAN+rVV10's forces at the k-point (¼, ¼, ¼). Values in r²SCAN, PBEsol and LDA are each relaxed again in that functional, on its own lattice, and HSE06's are single points on the r²SCAN+rVV10 structures. Energies, gaps and charges are taken on four k-points that include Γ, after a search for lower electronic states, which also tries spin in the main method, and in the others if the gap is narrow. A gap is between the last filled and the first empty level there, a defect's included. The smooth cutoff is centred at 570 eV, or 510 eV in HSE06. The cell's edges are free and its angles held. The polar phase's long axis is a, its polar and spacer layers alternate along b, and its polar axis is c. Space groups are those of the pure oxides. The starting state was tested for a plateau by relaxing its atoms further, towards 0.001 eV/Å, and then its cell if they moved, and any fall of over 0.5 meV per formula unit was kept. The reversed states and any minimum on a route weren't tested so. The cations are in one fixed quasi-random arrangement. Coordinations are Hoppe's effective ones, with their weighted bond lengths. The dopants' and vacancies' sites aren't searched again in the reversed state, so it can differ in energy. Uniform reversal is a climbing elastic band on which the rows of anions along c are held in step, as is the ions' net shift along a and b. The atoms are otherwise free. A barrier is its top over the starting state. That top wasn't tested for a second unstable direction, so a lower way may lie beside it. The polarisation is half the charge that a reversal moves along c, by Berry phases. Those phases, and the images' and the reversed state's energies, are at (¼, ¼, ¼). The steepest slope is the field along c at which the band's own path would run downhill throughout. Nothing is relaxed in a field, so it only estimates the intrinsic coercive field. Real films switch by nuclei and moving walls, at lower fields. The free path holds no atoms, and its barrier depends on the cell's size. It was searched with PET-MAD, on which its way between the saddles rests. The other methods have only the saddle that is highest in the main one.", "known_errors": ["The checks against measurements give mean differences, for r²SCAN+rVV10 unless another method is named. Our marks were set beforehand. A value's is in brackets, and changes between compositions or stresses have to be within 50% of their size, with 80% going the right way.", "The polarisation by the tetragonal route, against spontaneous ones inferred from Y-doped HfO2 films: 12% off on 3 values (mark 20%). This met our marks.", "That polarisation, against √3 times the remanent one of (111) HfO2 films with Ce, Y or Zr: 2.1 times as large on 5 values (mark 20%); the changes are 46% off; 2 of 2 go the right way. This missed our marks. A remanent value counts only the part of a film that is polar and switches.", "The steepest slope of a uniform reversal's energy against its polarisation, on the route where it's least, against the coercive fields along c of (111) HfO2 films with Ce, Y or Zr: 7.7 times as large on 5 values (mark 50%). This missed our marks. Films switch by nuclei and moving walls.", "Barriers have no measured values. Other dopants weren't checked, nor the effects of vacancies or strain.", "VASP's r²SCAN+rVV10 differs by 4% on 22 barriers (of 74 meV per formula unit on average).", "In undoped crystals, on 24 barriers (of 106 meV per formula unit on average), the differences from the RPA are 5% for r²SCAN+rVV10, 7% for r²SCAN, 5% for PBEsol, 9% for LDA and 12% for HSE06.", "The free path is searched twice, the second time harder, and the lower sound one is kept. ", "Our DFT code warns that the Berry phases' mesh is coarse, but 2×2×4 k-points changed 15 polarisations by 0.3% at most.", "Another quasi-random arrangement of the dopants changed 48 uniform barriers by 11% on average, and 37 meV per formula unit at most."], "starting_state": {"r²SCAN+rVV10": {"a_b_c_A": [5.272, 5.055, 5.098], "volume_per_cation_site_A3": 33.96, "by_element": {"La": {"coordination": 6.5, "bond_A": 2.39, "bader_charge_e": 2.14}, "Hf": {"coordination": 6.7, "bond_A": 2.131, "bader_charge_e": 2.73}, "Zr": {"coordination": 6.5, "bond_A": 2.139, "bader_charge_e": 2.68}, "O": {"coordination": 3.3, "bond_A": 2.137, "bader_charge_e": -1.36}}, "mean_anion_shifts_from_fluorite_A": {"tetragonal_along_a": 0.35, "polar_along_c": 0.277, "antipolar_along_c": 0.278}}, "gap_eV": {"r²SCAN+rVV10": 4.0, "HSE06": 5.07}}, "uniform_reversal": {"by the tetragonal structure": {"motion": "The threefold oxygens go back through their fluorite sites, and the same layers end polar.", "barrier_meV_per_formula_unit": {"r²SCAN+rVV10": 57.8, "r²SCAN": 57.4, "PBEsol": 50.1, "LDA": 52.1, "HSE06": 51.5}, "polarisation_uC_per_cm2": {"r²SCAN+rVV10": 47.5, "r²SCAN": 45.9, "PBEsol": 47.9, "LDA": 49.7}, "steepest_slope_as_a_field_there_and_back_MV_per_cm": {"r²SCAN+rVV10": [17.8, 8.7], "r²SCAN": [17.6, 8.2], "PBEsol": [17.5, 9.5], "LDA": [18.7, 10.0]}, "reversed_state's_energy_meV_per_formula_unit": {"r²SCAN+rVV10": 46.3, "r²SCAN": 44.5, "PBEsol": 40.4, "LDA": 41.6}, "r²SCAN+rVV10": {"tetragonal_minimum": "a distorted one, in which only 42% of the Hf and Zr that could have eight bonds keep them", "anions'_mean_travel_against_the_cations_A": 0.524, "effective_charge_of_an_anion_over_that_travel_e": -1.95, "images": {"charge_switched_uC_per_cm2": [0.0, 4.5, 8.6, 18.4, 30.9, 37.8, 45.8, 53.8, 63.5, 71.7, 83.8, 92.2, 95.1], "energy_meV_per_formula_unit": [0.0, 12.3, 23.2, 28.6, 36.4, 33.2, 28.3, 37.2, 52.9, 57.6, 50.9, 55.1, 46.3], "largest_force_left_eV_per_A": 0.08}}, "top": {"r²SCAN+rVV10": {"a_b_c_A": [5.221, 5.106, 5.108], "volume_per_cation_site_A3": 34.04, "by_element": {"La": {"coordination": 7.5, "bond_A": 2.407, "bader_charge_e": 2.15}, "Hf": {"coordination": 6.3, "bond_A": 2.125, "bader_charge_e": 2.73}, "Zr": {"coordination": 6.5, "bond_A": 2.15, "bader_charge_e": 2.69}, "O": {"coordination": 3.2, "bond_A": 2.139, "bader_charge_e": -1.36}}, "mean_anion_shifts_from_fluorite_A": {"tetragonal_along_a": 0.268, "polar_along_c": -0.11, "antipolar_along_c": -0.081}}, "gap_eV": {"r²SCAN+rVV10": 4.59, "HSE06": 5.76}}}, "with the layers changing roles": {"motion": "The spacer layers turn polar as the polar ones turn into spacers. Halfway is the Pbcn structure, or the tetragonal one where the antipolar shift vanishes.", "barrier_meV_per_formula_unit": {"r²SCAN+rVV10": 63.4, "r²SCAN": 59.9, "PBEsol": 57.4, "LDA": 56.8, "HSE06": 56.3}, "polarisation_uC_per_cm2": {"r²SCAN+rVV10": 46.5, "r²SCAN": 44.3, "PBEsol": 46.8, "LDA": 49.5}, "steepest_slope_as_a_field_there_and_back_MV_per_cm": {"r²SCAN+rVV10": [12.3, 6.3], "r²SCAN": [11.8, 6.1], "PBEsol": [11.4, 5.8], "LDA": [11.8, 5.3]}, "reversed_state's_energy_meV_per_formula_unit": {"r²SCAN+rVV10": 31.7, "r²SCAN": 28.9, "PBEsol": 28.7, "LDA": 31.4}, "antipolar_shift_near_halfway_A": {"r²SCAN+rVV10": 0.06, "r²SCAN": 0.07, "PBEsol": 0.06, "LDA": 0.03}, "r²SCAN+rVV10": {"anions'_mean_travel_against_the_cations_A": 0.515, "effective_charge_of_an_anion_over_that_travel_e": -1.94, "images": {"charge_switched_uC_per_cm2": [0.0, 3.6, 7.8, 12.8, 18.8, 26.2, 34.0, 43.6, 59.1, 63.4, 70.8, 77.7, 83.8, 88.7, 93.0], "energy_meV_per_formula_unit": [0.0, 2.3, 10.0, 22.8, 37.6, 50.8, 59.0, 61.4, 63.4, 62.8, 56.7, 47.8, 40.0, 34.2, 31.7], "largest_force_left_eV_per_A": 0.06}}, "top": {"r²SCAN+rVV10": {"a_b_c_A": [5.242, 5.1, 5.099], "volume_per_cation_site_A3": 34.08, "by_element": {"La": {"coordination": 7.2, "bond_A": 2.397, "bader_charge_e": 2.14}, "Hf": {"coordination": 6.3, "bond_A": 2.126, "bader_charge_e": 2.73}, "Zr": {"coordination": 6.1, "bond_A": 2.128, "bader_charge_e": 2.69}, "O": {"coordination": 3.2, "bond_A": 2.135, "bader_charge_e": -1.36}}, "mean_anion_shifts_from_fluorite_A": {"tetragonal_along_a": 0.289, "polar_along_c": -0.045, "antipolar_along_c": 0.083}}, "gap_eV": {"r²SCAN+rVV10": 4.32, "HSE06": 5.42}}}, "across the cation planes": {"motion": "The threefold oxygens go on through a plane of cations, by the Pbcm structure. That moves charge the opposite way to the other two routes.", "barrier_meV_per_formula_unit": {"r²SCAN+rVV10": 144.7, "r²SCAN": 155.5, "PBEsol": 145.5, "LDA": 143.1, "HSE06": 172.3}, "polarisation_uC_per_cm2": {"r²SCAN+rVV10": 65.9, "r²SCAN": 67.1, "PBEsol": 66.0, "LDA": 65.7}, "steepest_slope_as_a_field_there_and_back_MV_per_cm": {"r²SCAN+rVV10": [17.2, 16.5], "r²SCAN": [17.9, 17.5], "PBEsol": [17.8, 17.2], "LDA": [18.4, 17.6]}, "reversed_state's_energy_meV_per_formula_unit": {"r²SCAN+rVV10": 4.8, "r²SCAN": 5.2, "PBEsol": 4.5, "LDA": 4.0}, "r²SCAN+rVV10": {"anions'_mean_travel_against_the_cations_A": 0.695, "effective_charge_of_an_anion_over_that_travel_e": -2.04, "images": {"charge_switched_uC_per_cm2": [0.0, 7.9, 18.3, 31.6, 48.1, 66.7, 84.3, 100.1, 113.6, 124.1, 131.7], "energy_meV_per_formula_unit": [0.0, 9.8, 45.4, 88.4, 127.8, 144.7, 129.4, 89.2, 42.4, 13.0, 4.8], "largest_force_left_eV_per_A": 0.04}}, "top": {"r²SCAN+rVV10": {"a_b_c_A": [5.299, 4.999, 5.027], "volume_per_cation_site_A3": 33.29, "by_element": {"La": {"coordination": 6.6, "bond_A": 2.415, "bader_charge_e": 2.13}, "Hf": {"coordination": 6.2, "bond_A": 2.114, "bader_charge_e": 2.71}, "Zr": {"coordination": 6.1, "bond_A": 2.129, "bader_charge_e": 2.67}, "O": {"coordination": 3.0, "bond_A": 2.113, "bader_charge_e": -1.35}}, "mean_anion_shifts_from_fluorite_A": {"tetragonal_along_a": 0.353, "polar_along_c": 0.623, "antipolar_along_c": 0.622}}, "gap_eV": {"r²SCAN+rVV10": 4.0, "HSE06": 5.02}}}}, "easiest_uniform_route": {"r²SCAN+rVV10": "by the tetragonal structure", "r²SCAN": "by the tetragonal structure", "PBEsol": "by the tetragonal structure", "LDA": "by the tetragonal structure", "HSE06": "by the tetragonal structure"}, "lowest_free_path_found": {"search": "PET-MAD relaxed 14 paths, towards 3 reversed states. The one that was kept, by its r²SCAN+rVV10 top, began as the route across the cation planes, taken by single rows of oxygen. It has 7 high summits in PET-MAD, of which r²SCAN+rVV10 refined 1.", "barrier_meV_per_formula_unit": {"r²SCAN+rVV10": 41.2, "r²SCAN": 46.7, "PBEsol": 42.8, "LDA": 40.8, "HSE06": 54.2}, "PET-MAD": {"deepest_well_on_the_way_under_both_polar_states_meV_per_formula_unit": 7}, "r²SCAN+rVV10": {"barrier_eV_per_cell": 1.32, "barrier_over_the_lowest_uniform_one": 0.71, "rows_of_oxygen_at_the_top": {"under a fifth of the way": 5, "on their way": 3, "over four fifths of the way": 0}}, "top": {"r²SCAN+rVV10": {"a_b_c_A": [5.261, 5.025, 5.087], "volume_per_cation_site_A3": 33.62, "by_element": {"La": {"coordination": 6.2, "bond_A": 2.394, "bader_charge_e": 2.13}, "Hf": {"coordination": 6.6, "bond_A": 2.127, "bader_charge_e": 2.72}, "Zr": {"coordination": 6.6, "bond_A": 2.148, "bader_charge_e": 2.68}, "O": {"coordination": 3.3, "bond_A": 2.133, "bader_charge_e": -1.36}}, "mean_anion_shifts_from_fluorite_A": {"tetragonal_along_a": 0.352, "polar_along_c": 0.475, "antipolar_along_c": 0.48}}, "gap_eV": {"r²SCAN+rVV10": 4.16, "HSE06": 5.24}}}, "changes": {"from": "Hf0.75Zr0.25O2, stress-free", "the barrier to uniform reversal by the tetragonal structure, in meV per formula unit": {"r²SCAN+rVV10": -15.6, "r²SCAN": -15.1, "PBEsol": -19.0, "LDA": -15.2, "HSE06": -18.2, "methods_agree_on_the_sign": "yes"}, "the barrier to uniform reversal with the layers changing roles, in meV per formula unit": "Not compared, as the two cases' bands pass by different structures halfway.", "the barrier to uniform reversal across the cation planes, in meV per formula unit": {"r²SCAN+rVV10": -13.1, "r²SCAN": -16.1, "PBEsol": -15.8, "LDA": -14.0, "HSE06": -18.4, "methods_agree_on_the_sign": "yes"}, "the barrier on the lowest free path found, in meV per formula unit": {"r²SCAN+rVV10": -17.5, "r²SCAN": -16.6, "LDA": -16.9, "methods_agree_on_the_sign": "yes"}, "the polarisation that reverses by the tetragonal structure, in μC/cm²": {"r²SCAN+rVV10": -6.3, "r²SCAN": -6.2, "PBEsol": -6.5, "LDA": -7.0, "methods_agree_on_the_sign": "yes"}, "the polarisation that reverses across the cation planes, in μC/cm²": {"r²SCAN+rVV10": -1.9, "r²SCAN": -1.8, "PBEsol": -1.3, "LDA": -1.4, "methods_agree_on_the_sign": "yes"}}, "r²SCAN+rVV10_structure_at_the_top_by_the_tetragonal_structure": {"cell_A": [[10.441, 0.0, 0.0], [0.0, 10.211, 0.0], [0.0, 0.0, 10.216]], "fractional_positions": {"La": "0.9964 0.0069 0.0225; 0.2592 0.4927 0.2675", "Hf": "0.9909 0.9990 0.5267; 0.0039 0.2563 0.7697; 0.9899 0.5016 0.5236; 0.0083 0.7453 0.2790; 0.2607 0.0112 0.7791; 0.2378 0.2553 0.0150; 0.2468 0.2452 0.5301; 0.2568 0.5118 0.7816; 0.2402 0.7387 0.5298; 0.5086 0.9895 0.0054; 0.5107 0.2557 0.2878; 0.4973 0.2606 0.7803; 0.5136 0.5135 0.0196; 0.4979 0.5083 0.5318; 0.5140 0.7423 0.2814; 0.5036 0.7480 0.7702; 0.7528 0.0068 0.2783; 0.7558 0.0134 0.7729; 0.7332 0.2484 0.0325; 0.7448 0.2412 0.5283; 0.7581 0.5020 0.7746; 0.7444 0.7543 0.0254; 0.7443 0.7454 0.5244", "Zr": "0.0125 0.2418 0.2782; 0.9936 0.5112 0.0210; 0.9991 0.7478 0.7730; 0.2473 0.9905 0.2798; 0.2462 0.7604 0.0229; 0.4889 0.0010 0.5231; 0.7592 0.4982 0.2711", "O": "0.1584 0.1288 0.1546; 0.0997 0.0974 0.3931; 0.1490 0.1044 0.6404; 0.1205 0.1366 0.8840; 0.0926 0.3643 0.1234; 0.1566 0.3361 0.3835; 0.0853 0.3504 0.6170; 0.1542 0.3750 0.8757; 0.1424 0.6251 0.1284; 0.1010 0.6138 0.3994; 0.1455 0.6013 0.6423; 0.1066 0.6258 0.8880; 0.1111 0.8632 0.1525; 0.1646 0.8491 0.3866; 0.0793 0.8472 0.6225; 0.1544 0.8714 0.8794; 0.3629 0.2993 0.1598; 0.3547 0.1278 0.3970; 0.3984 0.1272 0.6621; 0.3622 0.1253 0.9211; 0.4152 0.3751 0.4113; 0.3409 0.3749 0.6538; 0.4011 0.3855 0.9055; 0.4070 0.6350 0.1413; 0.3709 0.6409 0.4101; 0.3939 0.6263 0.6553; 0.3594 0.6342 0.8996; 0.3441 0.9218 0.1113; 0.4157 0.8922 0.3645; 0.3320 0.8868 0.6237; 0.4042 0.8847 0.8681; 0.6159 0.1172 0.1452; 0.6069 0.1110 0.3966; 0.6437 0.1144 0.6417; 0.6069 0.1312 0.8918; 0.5974 0.3766 0.1493; 0.6643 0.3559 0.3872; 0.5936 0.3675 0.6463; 0.6519 0.3823 0.8986; 0.6540 0.6203 0.1457; 0.6103 0.6073 0.3985; 0.6454 0.6186 0.6490; 0.6077 0.6322 0.8965; 0.5854 0.8546 0.1292; 0.6629 0.8553 0.3790; 0.5836 0.8573 0.6273; 0.6473 0.8829 0.8905; 0.8679 0.1477 0.1543; 0.8548 0.1305 0.4004; 0.8968 0.1316 0.6459; 0.8486 0.1502 0.8872; 0.8391 0.3981 0.1148; 0.9141 0.3894 0.3722; 0.8389 0.3855 0.6279; 0.9125 0.3991 0.8667; 0.8988 0.6399 0.1460; 0.8550 0.6317 0.3975; 0.8923 0.6299 0.6458; 0.8513 0.6324 0.8981; 0.8303 0.8882 0.1360; 0.9120 0.8893 0.3743; 0.8300 0.8934 0.6210; 0.8889 0.8801 0.8668"}}, "run_times": ["tighter r²SCAN+rVV10 relaxations of the phases in our DFT code, 16 runs (95 atoms): 61 to 309 s each on 8 vCPUs (AMD EPYC 9755, Intel Xeon 6975P-C).", "one route's r²SCAN+rVV10 relaxations and elastic bands in our DFT code, with starts and steps from PET-MAD, 4 runs (95 atoms): 653 to 3,241 s each on 8 vCPUs (AMD EPYC 9755).", "a search for paths with PET-MAD, and its r²SCAN+rVV10 saddles in our DFT code, 2 runs (95 atoms): 1,420 to 2,252 s each on 16 vCPUs (AMD EPYC 9755).", "r²SCAN+rVV10 single points in our DFT code, with a search for lower electronic states and Bader charges (95 atoms): 2,533 s on 8 vCPUs (AMD EPYC 9755).", "the phases, bands and saddle relaxed again in r²SCAN, in our DFT code, with steps from PET-MAD (95 atoms): 2,298 s on 8 vCPUs (AMD EPYC 9755).", "tighter r²SCAN relaxations of the phases in our DFT code (95 atoms): 554 s on 8 vCPUs (AMD EPYC 9755).", "r²SCAN single points in our DFT code, with a search for lower electronic states (95 atoms): 968 s on 8 vCPUs (AMD EPYC 9755).", "the phases, bands and saddle relaxed again in PBEsol, in our DFT code, with steps from PET-MAD (95 atoms): 2,020 s on 8 vCPUs (AMD EPYC 9755).", "tighter PBEsol relaxations of the phases in our DFT code (95 atoms): 421 s on 8 vCPUs (AMD EPYC 9755).", "PBEsol single points in our DFT code, with a search for lower electronic states (95 atoms): 311 s on 8 vCPUs (AMD EPYC 9755).", "the phases, bands and saddle relaxed again in LDA, in our DFT code, with steps from PET-MAD (95 atoms): 2,097 s on 8 vCPUs (AMD EPYC 9755).", "tighter LDA relaxations of the phases in our DFT code (95 atoms): 242 s on 8 vCPUs (AMD EPYC 9755).", "LDA single points in our DFT code, with a search for lower electronic states (95 atoms): 244 s on 8 vCPUs (AMD EPYC 9755).", "HSE06 single points in our DFT code, with a search for lower electronic states (95 atoms): 84 s on one H100.", "r²SCAN+rVV10 single points in our DFT code, with a search for lower electronic states and Berry phases (95 atoms): 2,545 s on 8 vCPUs (AMD EPYC 9755).", "r²SCAN single points in our DFT code, with a search for lower electronic states and Berry phases (95 atoms): 2,453 s on 8 vCPUs (AMD EPYC 9755).", "PBEsol single points in our DFT code, with a search for lower electronic states and Berry phases (95 atoms): 773 s on 8 vCPUs (AMD EPYC 9755).", "LDA single points in our DFT code, with a search for lower electronic states and Berry phases (95 atoms): 805 s on 8 vCPUs (AMD EPYC 9755).", "r²SCAN+rVV10 single points in our DFT code, with a search for lower electronic states, 2 runs (95 atoms): 264 to 293 s each on 8 vCPUs (AMD EPYC 9755)."]}